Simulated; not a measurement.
{"formula": "La2Rh4AgSn3", "space_group": "P-4m2", "property": "Mössbauer parameters", "of": {"nucleus": "119Sn"}, "method": {"name": "r²SCAN", "program": "dft", "known_error": "In our tests its isomer shifts missed 27 measured ones by 0.12 mm/s on average, and its splittings were typically a quarter off, and too large for tin(II)."}, "notes": ["The parameters are for atoms at rest. Velocities are for the γ ray of 23.87 keV. The splitting has the sign of eQVzz, for the excited level's tabulated quadrupole moment Q of −132 mb (Stone, IAEA, INDC(NDS)-0833, 2021). A site's number counts its element's sites in the structure's order.", "The isomer shift is against CaSnO₃ or SnO₂, from the density at the nucleus by a straight line that is fitted to the measured shifts of 27 sites. How well it ranks similar crystals hasn't been tested.", "Spin–orbit coupling is left out, which can move the gradients at and beside Sn. In our tests it moved some heavy elements' by next to nothing, and Bi's in Bi₂Se₃ by over half."], "values": {"sites": {"Sn1": {"isomer_shift_mm_per_s": 1.81, "quadrupole_splitting_mm_per_s": 0.86, "Vzz_1e21_V_per_m2": -10.4, "asymmetry": 0, "Vzz_axis": "along c"}, "Sn2": {"isomer_shift_mm_per_s": 1.66, "quadrupole_splitting_mm_per_s": 0.59, "Vzz_1e21_V_per_m2": -7.13, "asymmetry": 0.12, "Vzz_axis": "along c (towards a neighbouring Rh)"}}, "mean_isomer_shift_mm_per_s": 1.71}, "structure": {"cell": {"a": 4.37, "c": 11.228}, "sites": [["La", "2g", 0, 0.5, 0.2569], ["Rh", "1a", 0, 0, 0], ["Rh", "1b", 0.5, 0.5, 0], ["Rh", "2g", 0, 0.5, 0.643], ["Ag", "1c", 0.5, 0.5, 0.5], ["Sn", "1d", 0, 0, 0.5], ["Sn", "2g", 0, 0.5, 0.8742]], "relaxed_in": "r²SCAN", "starting_structure": "a calculated one from the Alexandria database"}, "ground_state": {"method": "r²SCAN", "program": "dft", "energy_above_hull_meV_per_atom": 52, "magnetic_order": "none"}, "notes_on_the_results": {"notes": ["By Löwdin's projections, Sn1's valence shell holds 1.43 s and 2.83 p electrons, of which the p orbital along the axis of Vzz holds 0.98 electrons, and the two across it 0.93 each on average; Sn2's valence shell holds 1.34 s and 2.81 p electrons, of which the p orbital along the axis of Vzz holds 0.97 electrons, and the two across it 0.92 each on average. These counts move charge from anions to cations, so they compare only between sites with like neighbours, and to about 0.03 electron. In our tests an imbalance of under 0.2 electron followed the gradient poorly. In a few test crystals an s electron was worth about +3.6 mm/s of shift, and a p electron −0.4."]}, "run_times": {"this_property": ["r²SCAN single point with electric field gradients (10 atoms, 1,960 k-points): 33 s on 16 vCPUs (AMD EPYC).", "r²SCAN single point with electric field gradients (10 atoms, 864 k-points): 60 s on 4 vCPUs (AMD EPYC).", "r²SCAN single point (10 atoms, 384 k-points): 54 s on 4 vCPUs (AMD EPYC).", "Together these used 16 vCPU-minutes."]}}